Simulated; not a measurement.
{"formula": "CCl2F2", "space_group": "Fdd2", "property": "refractive index and optical absorption", "method": {"name": "r²SCAN+rVV10 by independent particles, moved to HSE06's gap, without excitons, local fields, phonons or spin–orbit coupling", "program": "dft", "known_error": "In our tests on three crystals of molecules or rare-gas atoms the refractive index was 6 to 9% too high, partly because their relaxed cells are denser than the measured ones."}, "notes": ["Local fields, which are strong in a molecule or a molecular ion, would lower the index most along its bonds, and can halve the birefringence.", "The onsets rest on HSE06's gap, which is too narrow in such crystals, and leave out excitons, which lower a real edge and so take back much of that error, or reverse it. In our two tests, that gap lay 0.3 and 0.4 eV above the measured edge of absorption.", "Coordinates of k are in the reciprocal axes of the conventional cell.", "The remaining notes are on the crystal's structure and ground state.", "In a crystal of molecules, the gap in r²SCAN+rVV10 was typically 35 to 45% narrower than by G₀W₀ in our tests."], "structure": {"cell": {"a": 10.112, "b": 14.716, "c": 5.047}, "sites": [["C", "8a", 0, 0, 0], ["Cl", "16b", 0.1151, 0.215, 0.4459], ["F", "16b", 0.0379, 0.0684, 0.8438]], "relaxed_in": "r²SCAN+rVV10", "starting_structure": "a calculated one from the Materials Project"}, "values": {"refractive_index_at_long_wavelengths": 1.55, "electronic_permittivity": 2.4, "refractive_index_at_589_nm": 1.56, "refractive_index_at_589_nm_by_polarisation": {"along a": 1.62, "along b": 1.51, "along c": 1.55}, "birefringence_at_long_wavelengths": 0.107, "birefringence_at_589_nm": 0.114, "abbe_number": 66, "onset_of_direct_absorption_at_1_per_μm_eV": 7.31, "onset_above_band_gap_eV": 0.04, "onset_of_direct_absorption_at_10_per_μm_eV": 7.61, "direct_absorption_at_589_nm_per_μm": 0, "efficiency_of_an_ideal_solar_cell_0.5_μm_thick_by_direct_absorption_percent": 0.0}, "ground_state": {"method": "r²SCAN+rVV10", "program": "dft", "energy_above_hull_meV_per_atom": 29, "magnetic_order": "none"}, "notes_on_the_results": {"notes": ["Every transition is moved up by 1.29 eV, which makes the least direct gap 7.28 eV, as in HSE06. That is also its band gap, to within 0.02 eV.", "The transition across r²SCAN+rVV10's least direct gap, at a point near k = (1, 1, 0.28), is weak: its Kane energy 2|p|²/m is 0.08 eV, as a mean over polarisations (0.00 along a, 0.24 along b and 0.00 along c). The first transition at that point whose mean Kane energy is 1 eV or more lies 2.43 eV higher.", "Some polarisation reaches 1 per μm at 7.28 eV, and at 7.39 eV all of them do, a spread of 0.11 eV. By axis, it is first reached at 7.32 eV along a, 7.28 eV along b and 7.39 eV along c.", "Up to 14 eV, the mean ε₂, smoothed by 0.1 eV, has 5 peaks, of which the lowest in energy and the most prominent are 0.55 at 7.8 eV, 5.7 at 9.8 eV, 4.4 at 11.3 eV and 2.8 at 13.0 eV."]}, "run_times": {"this_property": ["HSE06 single point with band energies (10 atoms, 45 k-points, bands at 6 k-points): 18 s on 16 vCPUs (Intel Xeon).", "r²SCAN+rVV10 single point with independent-particle optics (10 atoms, 96 k-points, 72 bands, k·p interpolation between the k-points): 29 s on 4 vCPUs (AMD EPYC).", "r²SCAN+rVV10 single point with independent-particle optics (10 atoms, 96 k-points, 1 k-point for the optics, 25 empty bands): 29 s on 4 vCPUs (AMD EPYC).", "Together these used 8.7 vCPU-minutes."]}}